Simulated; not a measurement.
{"formula": "CuBSeS", "space_group": "I2_12_12_1", "property": "effective masses", "method": {"name": "r²SCAN without spin–orbit coupling or phonons, as the bare bands' conductivity masses, averaged over each edge's carriers at 300 K", "program": "The DFT code and BoltzTraP2 26.3.1", "known_error": "In our tests against HSE06 with spin–orbit coupling, r²SCAN's mean masses were 8% off for the electrons of 12 semiconductors and 13% off for the holes of nine, which were mostly too light."}, "notes": ["A carrier's mass is the harmonic mean over directions.", "The distance to the next band is the least at one k-point, among the states within 0.1 eV of the edge.", "Coordinates of k are in the reciprocal axes of the conventional cell.", "The remaining notes are on the crystal's structure and ground state.", "r²SCAN puts Cu's and Ag's filled d levels too high, so such a compound's gap is typically 0.6 to 1.1 eV too narrow, and can close."], "structure": {"cell": {"a": 5.032, "b": 5.237, "c": 9.355}, "sites": [["Cu", "4c", 0, 0.25, 0.1079], ["B", "4c", 0, 0.25, 0.6181], ["Se", "4a", 0.2905, 0, 0.25], ["S", "4b", 0.25, 0.5593, 0]], "relaxed_in": "r²SCAN", "starting_structure": "a calculated one from the Open Quantum Materials Database"}, "values": {"electron_mass_mₑ": 0.44, "electron_masses_by_direction_mₑ": {"along b": 0.39, "along c": 0.44, "along a": 0.5}, "electron_density_of_states_mass_mₑ": 0.88, "effective_density_of_conduction_states_at_300_K_per_cm3": 2.1e+19, "conduction_bottom_at": "near k = (0.23, 0, 1)", "distance_to_the_next_conduction_band_eV": 0.96, "hole_mass_mₑ": 0.87, "hole_masses_by_direction_mₑ": {"along c": 0.82, "along a": 0.85, "along b": 0.97}, "hole_density_of_states_mass_mₑ": 1.1, "effective_density_of_valence_states_at_300_K_per_cm3": 2.7e+19, "valence_top_at": "Γ", "distance_to_the_next_valence_band_eV": 0.09}, "ground_state": {"method": "r²SCAN", "program": "dft", "energy_above_hull_meV_per_atom": 37, "magnetic_order": "none"}, "notes_on_the_results": {"notes": ["The conduction band comes within 0.02 eV of its bottom at Γ too."]}, "run_times": {"this_property": ["r²SCAN single point with band energies, 2 runs (8 atoms, 75 k-points): 10 s (bands at 110 k-points) and 11 s (bands at 77 k-points) on 4 vCPUs (AMD EPYC).", "r²SCAN single point with band energies, 4 runs (8 atoms, 75 k-points): from 9 s (bands at 320 k-points) to 11 s (bands at 258 k-points) on 16 vCPUs (AMD EPYC), summing to 41 s.", "BoltzTraP2, band interpolation and Boltzmann transport (8 atoms, 4 bands, 695 irreducible k-points): 39 s on 4 vCPUs (Intel Xeon).", "Together these used 15 vCPU-minutes."]}}